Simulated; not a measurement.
{"reaction": "[Ge(OH)₆]²⁻ + C₂H₅NO₂ ⇌ [Ge(C₂H₃NO₂)(OH)₄]²⁻ + 2 H₂O", "what": "Exchange of hydroxide, oxide or water for C₂H₅NO₂, to give Ge(IV) with 1 × acetohydroxamate, at a net charge of −2", "ligand": {"name": "acetohydroxamate", "as_a_neutral_molecule": "C₂H₅NO₂", "SMILES_without_its_movable_protons,_and_with_its_donors_numbered": "CC(=[O:1])[N-:3][O-:2]"}, "about": "An equilibrium in water at 25 °C and infinite dilution, of the sort that decides what wet etches, cleans and polishes dissolve and keep in solution. A complex here has one central atom, and is given in its lowest form found, with whatever number of bound waters that has. Ions and ligands are crossed to fill series, so many of these species would really precipitate, polymerise or react further, or form too slowly to be seen, and none of that is considered.", "series": ["Exchange of hydroxide, oxide or water for C₂H₅NO₂, to give M(IV) with 1 × acetohydroxamate, at a net charge of −2", "Exchange of hydroxide, oxide or water for L, with a charge of 0, to give Ge(IV) with 1 × L, at a net charge of −2", "Exchange of hydroxide, oxide or water for C₂H₅NO₂, to give Ge(IV) with n × acetohydroxamate, at a net charge of −2", "Exchange of hydroxide, oxide or water for C₂H₅NO₂, to give Ge(IV) with 1 × acetohydroxamate, at a net charge of q"], "method": {"solvent": "There are two models of the water, both inside a continuum. The fuller one gives each solute 12 explicit outer waters, beyond any that are bound to its centre. The other has no outer waters. The continuum has no hydrogen bonds, and hydrates small or highly charged ions too weakly, so without outer waters a reaction that neutralises charge is often too favourable by many powers of ten.", "structures": "The learned potential OrbMol-v2, with a cheap continuum and corrections from DFT, searched the number of bound waters, the donors, the protons' places, the shape and the conformation. The lowest forms were then relaxed in B3LYP-D4 by PySCF, in C-PCM water with SMD's radii, with def2-SVP on H to F, def2-TZVP on heavier atoms (less the main groups' f functions), and diffuse functions on N, chalcogens and halogens. They were ranked by their free energy in ωB97M-V, the main method, less 8 kJ/mol for each bound water, which is our estimate of its gain from outer waters. The lowest was given outer waters, as were any close second and any likely form with one or two more bound waters, which may last only among outer ones. The lowest of those was then taken, by that method and the potential's vibrations, or by DFT's own where those were in doubt. It's used in every method. The model with no outer waters uses the form from which that cluster was begun, which needn't be its own lowest. Except under its clusters, a species is described below as it is with no outer waters.", "outer_waters": "The learned potential searched about 250 arrangements of the outer waters on that form, and B3LYP-D4 relaxed the whole of the likeliest cluster in which the solute keeps its protons and ligands. Its vibrations are from one-sided differences of DFT's forces, less the potential's estimate of their anharmonic error. A solute X has the chemical potential of X(H₂O)₁₂, less that of (H₂O)₁₂ at a twelfth of the liquid's concentration. One minimum so stands for the liquid's many arrangements. Bound waters may come off as it relaxes, which leaves more than 12 outer ones, and those further ones are subtracted at water's own chemical potential. The solute's conformation isn't searched again among the waters, so it may keep an inner hydrogen bond that they would really open. A free ligand, or an ion with only water's ligands, usually has the mean of two or three independent searches. Any CCSD(T) value with outer waters is ωB97M-V's, plus what CCSD(T) changes in the reaction without them, in which each proton is for this counted as H₃O⁺ less H₂O. There is none if a species has another form among the waters.", "free_energies": "All methods share the terms for nuclear motion: a rigid rotor with B3LYP-D4's unscaled harmonic vibrations, from differences of its forces, with Grimme's free-rotor entropy for modes under about 100 cm⁻¹. Small imaginary wavenumbers, which waters' nearly free turns often give, count as real. The terms include the spin's multiplicity and the symmetry number, which for a complex and its clusters is that of its donors on the nearest ideal polyhedron, halved if it's chiral and its ligand isn't. A linear complex has the whole molecule's, if that is larger. Other forms, conformers and orbital degeneracy aren't counted. Solutes are at 1 mol/L, and water is the pure liquid.", "energies": "Final energies are single points by PySCF, in the def2-TZVPD basis with density fitting, in SMD's continuum of water at 25 °C, with SMD18's radii for Br and I and at least 2 Å for each metal. Elements past Kr have def2's scalar-relativistic core potentials, and there is no other relativity, no spin–orbit coupling and no counterpoise correction. The second continuum is C-PCM, with 1.2 times the van der Waals radii (1.32 Å for H, and at least 2.4 Å for metals) and no surface tensions. The values in a vacuum are on the same structures. There most ions with two or more negative charges don't bind their last electrons, which only the basis holds in. CCSD(T) is a composite estimate of its basis limit in a vacuum, with ωB97M-V's solvation energy added: Hartree–Fock in quadruple zeta, MP2's correlation extrapolated from triple and quadruple zeta (both by PySCF), and Psi4's DLPNO-CCSD(T) less its local MP2 in triple zeta, with its normal cut-offs, but for a tight one on pairs and looser ones on triples. The bases are jun-cc-pV(n+d)Z for H, B to F and Al to Cl, cc-pwCVnZ for the d block, and aug-cc-pwCVnZ less its highest diffuse shell for the heavier p block, with core potentials from Cu on. The d block's outer cores and the heavier p block's d shells are correlated, and other cores are frozen. On 14 small reactions of ours, the local approximation was 0.014 eV (0.6% of their mean size) from canonical CCSD(T) on average, and at most 0.04 eV (3%), and bound every complex a little too weakly.", "water": "With outer waters, a water molecule's chemical potential is the step from (H₂O)₁₂ to (H₂O)₁₃, by the means of about 16 searches of each. Without them, it's that of one molecule in the continuum, at 55.34 mol/L.", "properties": "Charges, spins and Wiberg's bond orders are of ωB97M-V's orbitals in SMD, in intrinsic atomic orbitals that are built on the free atoms' Hartree–Fock orbitals. The frontier levels are that calculation's too, where the lowest empty one is often a diffuse state, and the dipole is about the centre of mass.", "tests": "Of 464 species that were searched again with twice the starts, 13 came out over 14 kJ/mol lower with outer waters, which is 2.5 powers of ten in a constant, and 13 as much higher. The largest fall was 25 kJ/mol. Of 925 searches of outer waters on ions that had several, 1 ended over 25 kJ/mol above their middle one, or the lower of two. Such a stray is left out, but wouldn't be noticed in a complex with a ligand, which nearly always has only one. In 189 reactions with no outer waters, ωB97M-V/def2-QZVPPD was 2.9 kJ/mol from the main method on average (4.2% of their free energies' mean size). In 189 reactions with no outer waters, ωB97M-V by Psi4 was 0.9 kJ/mol from the main method on average (1.3% of their free energies' mean size).", "runs": "The runs below include those on rival forms, whose warnings needn't apply to the forms that are used."}, "results": [{"model": "with 12 outer waters", "equation": "[Ge(OH)₆]²⁻ + C₂H₅NO₂ ⇌ [Ge(C₂H₃NO₂)(OH)₄]²⁻ + 2 H₂O", "known_error": "We found too few measured constants of this sort to check it. As a rough guide, this is the check of our binding constants. Against 553 binding constants that were measured, or follow from measured constants, ωB97M-V's values with 12 outer waters were 2.5 powers of ten off on average (50% of their mean size), with a mean error of +1.8.", "scatter": "Independent searches of one solute's outer waters scatter by about 6 kJ/mol, which here is a standard deviation of about 1.3 in the value.", "log₁₀ K of exchange": {"ωB97M-V": 7.0, "PBE0-D3(BJ)": 7.4, "r²SCAN-D4": 6.3, "CCSD(T)": 10.3}, "agreement": "The 4 methods agree in sign, and span 4.0, or 57% of ωB97M-V's value. They share the structures and the model of the water, whose errors aren't in that spread."}, {"model": "with no outer waters", "equation": "[Ge(OH)₆]²⁻ + C₂H₅NO₂ ⇌ [Ge(C₂H₃NO₂)(OH)₄]²⁻ + 2 H₂O", "known_error": "We found too few measured constants of this sort to check it. As a rough guide, this is the check of our binding constants. Against 553 binding constants that were measured, or follow from measured constants, ωB97M-V's values with no outer waters were 9.3 powers of ten off on average (185% of their mean size), with a mean error of +9.3.", "log₁₀ K of exchange": {"ωB97M-V": 9.5, "PBE0-D3(BJ)": 8.9, "r²SCAN-D4": 9.0, "LC-ωPBE-D3(BJ)": 8.8, "CCSD(T)": 12.8}, "agreement": "The 5 methods agree in sign, and span 4.0, or 42% of ωB97M-V's value. They share the structures and the model of the water, whose errors aren't in that spread.", "in_another_continuum": {"ωB97M-V in C-PCM": 10.6}}], "free_energy's_parts_kJ_per_mol": {"ωB97M-V energy in a vacuum": -66.8, "ωB97M-V SMD solvation": 30.8, "B3LYP-D4 nuclear motion, with spin and symmetry": -18.0, "total with no outer waters": -54.0, "ωB97M-V change to the model with outer waters": 14.3, "total with 12 outer waters": -39.7}, "species": [{"species": "[Ge(OH)₆]²⁻", "spin": "singlet", "coordination_number": 6, "shape": "octahedral", "bonds_to_the_centre": [{"donor": "OH", "B3LYP-D4_lengths_Å": [1.923, 1.923, 1.924, 1.924, 1.924, 1.924], "ωB97M-V_bond_orders": [0.54, 0.54, 0.54, 0.54, 0.54, 0.54]}], "ωB97M-V_charges_e": {"Ge": 1.64, "OH, on average": -0.61}, "most_positive_proton": {"on": "O", "ωB97M-V_charge_e": 0.369, "B3LYP-D4_bond_length_Å": 0.968}, "ωB97M-V_levels_eV": {"highest filled": -9.726, "lowest empty": 0.835}, "ωB97M-V_dipole_D": 0.03, "ωB97M-V_SMD_solvation_energy_kJ_per_mol": -951.3, "CCSD_T1_diagnostic": 0.0153, "B3LYP-D4_zero_point_energy_kJ_per_mol": 206.8, "B3LYP-D4_symmetric_stretch_of_the_bonds_to_the_centre_cm⁻¹": 544, "symmetry_number": 24, "searched": {"relaxations by the learned potential": 264, "constitutions ranked by DFT": 7, "forms that DFT began to relax": 6}, "its_clusters_with_outer_waters": [{"hydrogen_bonds_given_to_the_outer_waters": 4, "hydrogen_bonds_taken_from_them": 10, "ωB97M-V_charge_on_them_e": -0.78, "B3LYP-D4_bonds_to_the_centre_Å": {"OH": [1.905, 1.908, 1.915, 1.922, 1.926, 1.935]}, "ωB97M-V_chemical_potential_less_that_with_no_outer_waters_kJ_per_mol": -42.0}, {"hydrogen_bonds_given_to_the_outer_waters": 4, "hydrogen_bonds_taken_from_them": 10, "ωB97M-V_charge_on_them_e": -0.8, "B3LYP-D4_bonds_to_the_centre_Å": {"OH": [1.906, 1.907, 1.912, 1.922, 1.925, 1.933]}, "ωB97M-V_chemical_potential_less_that_with_no_outer_waters_kJ_per_mol": -44.6}, {"hydrogen_bonds_given_to_the_outer_waters": 2, "hydrogen_bonds_taken_from_them": 10, "ωB97M-V_charge_on_them_e": -0.8, "B3LYP-D4_bonds_to_the_centre_Å": {"OH": [1.903, 1.911, 1.911, 1.919, 1.929, 1.93]}, "ωB97M-V_chemical_potential_less_that_with_no_outer_waters_kJ_per_mol": -47.6}]}, {"species": "C₂H₅NO₂", "spin": "singlet", "the_ligands'_movable_protons_are_on": {"amide N": 1, "O on N": 1}, "most_positive_proton": {"on": "O", "ωB97M-V_charge_e": 0.414, "B3LYP-D4_bond_length_Å": 0.982}, "ωB97M-V_most_negative_donor's_charge_e": -0.68, "ωB97M-V_levels_eV": {"highest filled": -9.437, "lowest empty": 1.103}, "ωB97M-V_dipole_D": 4.94, "ωB97M-V_SMD_solvation_energy_kJ_per_mol": -39.8, "CCSD_T1_diagnostic": 0.0153, "B3LYP-D4_zero_point_energy_kJ_per_mol": 201.1, "symmetry_number": 1, "searched": {"relaxations by the learned potential": 132, "constitutions ranked by DFT": 3, "forms that DFT began to relax": 4}, "its_clusters_with_outer_waters": [{"hydrogen_bonds_given_to_the_outer_waters": 2, "hydrogen_bonds_taken_from_them": 3, "ωB97M-V_charge_on_them_e": -0.04, "ωB97M-V_chemical_potential_less_that_with_no_outer_waters_kJ_per_mol": 6.0}, {"hydrogen_bonds_given_to_the_outer_waters": 2, "hydrogen_bonds_taken_from_them": 3, "ωB97M-V_charge_on_them_e": 0.0, "ωB97M-V_chemical_potential_less_that_with_no_outer_waters_kJ_per_mol": 9.5}, {"hydrogen_bonds_given_to_the_outer_waters": 2, "hydrogen_bonds_taken_from_them": 3, "ωB97M-V_charge_on_them_e": -0.02, "ωB97M-V_chemical_potential_less_that_with_no_outer_waters_kJ_per_mol": 3.8}]}, {"species": "[Ge(C₂H₃NO₂)(OH)₄]²⁻", "spin": "singlet", "coordination_number": 6, "shape": "octahedral", "opposite_each_other": ["O on N of C₂H₃NO₂ and OH", "OH and OH", "OH and carbonyl O of C₂H₃NO₂"], "bonds_to_the_centre": [{"donor": "O on N of C₂H₃NO₂", "B3LYP-D4_lengths_Å": [1.942], "ωB97M-V_bond_orders": [0.53]}, {"donor": "carbonyl O of C₂H₃NO₂", "B3LYP-D4_lengths_Å": [2.006], "ωB97M-V_bond_orders": [0.42]}, {"donor": "OH", "B3LYP-D4_lengths_Å": [1.876, 1.892, 1.901, 1.923], "ωB97M-V_bond_orders": [0.59, 0.57, 0.56, 0.55]}], "ωB97M-V_charges_e": {"Ge": 1.61, "C₂H₃NO₂": -1.26, "OH, on average": -0.59}, "most_positive_proton": {"on": "O", "ωB97M-V_charge_e": 0.379, "B3LYP-D4_bond_length_Å": 0.967}, "ωB97M-V_levels_eV": {"highest filled": -7.876, "lowest empty": 0.915}, "ωB97M-V_dipole_D": 6.68, "ωB97M-V_SMD_solvation_energy_kJ_per_mol": -898.8, "CCSD_T1_diagnostic": 0.0158, "B3LYP-D4_zero_point_energy_kJ_per_mol": 284.3, "symmetry_number": 1, "searched": {"relaxations by the learned potential": 176, "constitutions ranked by DFT": 23, "forms that DFT began to relax": 9}, "B3LYP-D4_harmonic_wavenumbers_cm⁻¹": "39 143 153 172 186 196 223 239 246 257 263 270 291 301 305 330 334 437 453 509 520 559 593 643 692 823 848 862 886 940 1005 1036 1039 1339 1414 1418 1422 1625 3027 3099 3142 3806 3807 3816 3819", "B3LYP-D4_atoms_Å": "Ge 0.000 0.000 0.000; C 4.187 -0.066 -0.364; C 2.747 -0.274 -0.007; O 1.849 0.465 -0.622; N 2.424 -1.164 0.885; O 1.035 -1.226 1.095; H 4.839 -0.736 0.215; H 4.479 0.979 -0.167; H 4.342 -0.254 -1.439; O -0.160 -1.262 -1.413; O 0.113 1.385 1.329; O -0.730 1.260 -1.183; O -1.605 -0.654 0.758; H 0.180 -2.107 -1.089; H 0.599 1.030 2.086; H -0.765 2.113 -0.728; H -1.795 -0.113 1.538", "its_clusters_with_outer_waters": [{"hydrogen_bonds_given_to_the_outer_waters": 1, "hydrogen_bonds_taken_from_them": 10, "ωB97M-V_charge_on_them_e": -0.79, "B3LYP-D4_bonds_to_the_centre_Å": {"O on N of C₂H₃NO₂": [1.948], "carbonyl O of C₂H₃NO₂": [1.997], "OH": [1.872, 1.882, 1.899, 1.902]}, "ωB97M-V_chemical_potential_less_that_with_no_outer_waters_kJ_per_mol": -42.1}], "the_first_cluster's_B3LYP-D4_atoms_Å": "Ge 0.000 0.000 0.000; C 4.194 0.005 0.306; C 2.727 -0.277 0.373; O 1.911 0.489 -0.312; N 2.287 -1.259 1.102; O 0.887 -1.372 1.061; H 4.760 -0.706 0.921; H 4.392 1.030 0.657; H 4.538 -0.061 -0.738; O 0.075 -1.076 -1.563; O -0.050 1.210 1.467; O -0.599 1.400 -1.107; O -1.669 -0.723 0.446; H 0.361 -1.970 -1.318; H 0.301 0.775 2.258; H -0.718 2.193 -0.564; H -1.966 -0.351 1.289; O 0.712 2.408 -3.219; H 0.166 2.037 -2.471; H 0.104 2.933 -3.760; O 2.639 2.909 -1.276; H 2.046 2.965 -2.056; H 2.443 2.005 -0.924; O -2.155 -1.554 -3.001; H -2.639 -0.712 -2.849; H -1.319 -1.402 -2.481; O 5.284 2.718 -2.032; H 4.332 2.784 -1.774; H 5.542 1.824 -1.762; O 1.458 -0.243 -3.760; H 1.016 -0.571 -2.935; H 1.290 0.722 -3.728; O 0.183 -3.836 0.032; H 0.452 -3.008 0.494; H -0.760 -3.681 -0.193; O 1.065 3.673 1.022; H 1.618 3.531 0.227; H 0.684 2.778 1.209; O -2.511 -3.068 -0.542; H -2.549 -2.789 -1.479; H -2.256 -2.220 -0.090; O -3.025 1.019 -2.304; H -2.147 1.175 -1.867; H -3.038 1.625 -3.060; O 3.195 -2.312 3.471; H 2.959 -1.936 2.574; H 3.800 -1.664 3.861; O -0.687 -1.103 -5.366; H 0.122 -0.792 -4.900; H -1.301 -1.296 -4.622; O 0.373 -1.659 3.740; H 1.294 -1.911 3.949; H 0.418 -1.531 2.763"}], "run_times": ["a search by a learned potential (OrbMol-v2, with a cheap continuum), with single points by B3LYP-D4 in C-PCM water in PySCF, 3 runs (3 to 13 atoms): 18 to 113 s each on 8 vCPUs (AMD EPYC).", "relaxation of the likeliest forms by B3LYP-D4 in C-PCM water, in PySCF, 2 runs (13 to 20 atoms): 127 to 486 s each on 8 vCPUs (AMD EPYC, Intel Xeon).", "a search by a learned potential (OrbMol-v2, with a cheap continuum), with single points and forces by B3LYP-D4 in C-PCM water in PySCF, 2 runs (13 to 20 atoms): 103 to 457 s each on 8 vCPUs (AMD EPYC, Intel Xeon).", "relaxation of the likeliest forms by B3LYP-D4 in C-PCM water, in PySCF, 2 runs (3 to 10 atoms): 17 to 96 s each on 4 vCPUs (AMD EPYC).", "vibrations by B3LYP-D4 in C-PCM water, in PySCF, 2 runs (3 to 10 atoms): 5 to 99 s each on 4 vCPUs (AMD EPYC).", "def2-TZVPD single points in PySCF, in four functionals in SMD water, and in ωB97M-V also in C-PCM and a vacuum, 12 runs (3 to 20 atoms): 11 to 683 s each on 4 vCPUs (AMD EPYC, Intel Xeon).", "vibrations by B3LYP-D4 in C-PCM water, in PySCF, 2 runs (13 to 17 atoms): 119 to 322 s each on 16 vCPUs (Intel Xeon).", "a search of outer waters by a learned potential (OrbMol-v2, with a cheap continuum), 7 runs (46 to 53 atoms): 609 to 1,332 s each on 32 vCPUs (AMD EPYC, Intel Xeon).", "relaxation with outer waters by B3LYP-D4 in C-PCM water, in PySCF, 7 runs (46 to 53 atoms): 311 to 1,035 s each on 16 vCPUs (AMD EPYC, Intel Xeon).", "vibrations with outer waters by B3LYP-D4 in C-PCM water, in PySCF, 11 runs (46 to 53 atoms): 1,299 to 2,758 s each on 32 vCPUs (AMD EPYC, Intel Xeon).", "def2-TZVPD single points in PySCF, in three functionals in SMD water, 6 runs (46 to 49 atoms): 587 to 946 s each on 16 vCPUs (AMD EPYC).", "def2-TZVPD single points in PySCF, in three functionals in SMD water (53 atoms): 701 s on 32 vCPUs (AMD EPYC)."]}